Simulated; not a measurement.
{"formula": "VBSe3", "space_group": "R-3", "property": "phonon spectrum", "method": {"name": "harmonic phonons by finite displacements in r²SCAN+rVV10", "program": "The DFT code for the forces and phonopy 4.13 for the interpolation, with our own scripts for the force constants and sums", "known_error": "In our tests on crystals that r²SCAN makes magnetic metals, the highest optical frequency at Γ, without any longitudinal shift, was typically 4% from the measured one and at worst 19% (12 crystals), but it gave a stable ferromagnet (hcp Co) a large imaginary mode in two programs."}, "notes": ["The force constants are from frozen waves at 4 distinct wavevectors, on a superlattice that is at least 12 Å across. The softest waves were calculated again with more k-points.", "The electrons are smeared by 0.15 eV, which weakens any anomaly that comes from the Fermi surface.", "The sums over the modes are given whether or not the crystal survives to each temperature, and leave out anharmonicity, thermal expansion, the electrons' part and the spins' part.", "The k-points can move a metal's low modes far: in our tests a denser mesh raised one by half in one metal, and made a large imaginary one real in another.", "The spectrum is that of this magnetic state, and weak moments that the real metal lacks could hide an instability.", "An instability that the Fermi surface causes between the calculated wavevectors could be missed, as could a weak one to a uniform strain.", "The Debye temperature is that of a Debye spectrum with the same mean frequency, and can lie far from the usual one, which rests on the sound waves.", "The dispersion's lines are in the reciprocal axes of the conventional cell, and run from Γ up to the wave that doubles the primitive cell. A point with * is interpolated, which is least sure for the lowest branches, and can make a real mode imaginary.", "Wavevectors q are in the reciprocal axes of the conventional cell.", "The remaining notes are on the crystal's structure and ground state.", "Without a U, r²SCAN+rVV10 can turn an insulating sulfide or selenide with moments into a metal, as r²SCAN did GaV₄S₈ in our tests, though most such metals had no gap in HSE06 either.", "r²SCAN+rVV10 can give a metal moments that are too large, or that the real one lacks, and can choose the wrong order."], "caution": "Some of these results are doubtful; see the notes after them.", "values": {"has_imaginary_modes": false, "highest_frequency_cm-1": 787, "optical_frequencies_at_gamma_cm-1": [103, 127, 127, 128, 128, 134, 134, 141, 171, 172, 172, 183, 183, 183, 187, 206, 206, 232, 234, 234, 273, 412, 576, 576, 579, 579, 776], "frequencies_at_zone_boundary_cm-1": {"q = (0, 0, 3/2)": [29, 29, 58, 105, 125, 125, 127, 127, 130, 130, 140, 169, 172, 176, 176, 182, 182, 188, 207, 207, 232, 238, 238, 274, 418, 574, 574, 579, 579, 777], "q = (1/2, 0, 1/2)": [71, 75, 95, 111, 113, 113, 120, 123, 138, 149, 150, 154, 155, 158, 167, 182, 187, 190, 211, 218, 229, 249, 257, 258, 412, 583, 584, 587, 589, 787], "q = (0, 1/2, 1)": [72, 80, 95, 111, 113, 116, 119, 125, 132, 148, 150, 152, 154, 158, 167, 183, 186, 192, 211, 216, 229, 253, 256, 258, 414, 583, 583, 588, 588, 784]}, "dispersion_cm-1": {"(ζ, 0, 0)": {"ζ = 0": [0, 0, 0, 103, 127, 127, 128, 128, 134, 134, 141, 171, 172, 172, 183, 183, 183, 187, 206, 206, 232, 234, 234, 273, 412, 576, 576, 579, 579, 776], "ζ = 3/4*": [50, 53, 77, 100, 118, 123, 129, 133, 134, 140, 144, 154, 157, 169, 172, 175, 185, 189, 214, 220, 226, 246, 246, 267, 415, 579, 581, 582, 583, 781], "ζ = 3/2": [72, 80, 95, 111, 113, 116, 119, 125, 132, 148, 150, 152, 154, 158, 167, 183, 186, 192, 211, 216, 229, 253, 256, 258, 414, 583, 583, 588, 588, 784]}, "(ζ, ζ, 0)": {"ζ = 0": [0, 0, 0, 103, 127, 127, 128, 128, 134, 134, 141, 171, 172, 172, 183, 183, 183, 187, 206, 206, 232, 234, 234, 273, 412, 576, 576, 579, 579, 776], "ζ = 1/3*": [85, 88, 100, 105, 107, 107, 126, 128, 135, 137, 139, 142, 162, 166, 186, 188, 188, 201, 205, 208, 217, 251, 252, 267, 413, 585, 586, 587, 588, 787], "ζ = 1/2": [72, 80, 95, 111, 113, 116, 119, 125, 132, 148, 150, 152, 154, 158, 167, 183, 186, 192, 211, 216, 229, 253, 256, 258, 414, 583, 583, 588, 588, 784]}, "(0, 0, ζ)": {"ζ = 0": [0, 0, 0, 103, 127, 127, 128, 128, 134, 134, 141, 171, 172, 172, 183, 183, 183, 187, 206, 206, 232, 234, 234, 273, 412, 576, 576, 579, 579, 776], "ζ = 3/4*": [20, 20, 40, 104, 124, 124, 129, 129, 133, 133, 141, 171, 174, 174, 176, 183, 183, 187, 207, 207, 232, 236, 236, 273, 415, 575, 575, 579, 579, 776], "ζ = 3/2": [29, 29, 58, 105, 125, 125, 127, 127, 130, 130, 140, 169, 172, 176, 176, 182, 182, 188, 207, 207, 232, 238, 238, 274, 418, 574, 574, 579, 579, 777]}}, "density_of_states": {"bin_width_cm-1": 40, "percent_of_modes": [1, 5, 12, 24, 18, 11, 9, 0, 0, 0, 3, 0, 0, 0, 13, 0, 0, 0, 0, 3]}, "mean_frequency_cm-1": 246, "mean_frequency_by_element_cm-1": {"V": 193, "B": 563, "Se": 158}, "debye_temperature_of_the_mean_frequency_K": 472, "widest_gap_cm-1": 187, "branch_groups": [{"branches": 24, "range_cm-1": [0, 274], "kinetic_energy_percent": {"Se": 74, "V": 25}}, {"branches": 1, "range_cm-1": [411, 418], "kinetic_energy_percent": {"B": 86, "Se": 12}}, {"branches": 4, "range_cm-1": [574, 589], "kinetic_energy_percent": {"B": 94}}, {"branches": 1, "range_cm-1": [776, 787], "kinetic_energy_percent": {"B": 100}}], "zero_point_energy_meV_per_atom": 45.7, "vibrational_free_energy_meV_per_atom": {"50 K": 45, "100 K": 42, "200 K": 27, "298 K": 2, "600 K": -114, "1000 K": -326}, "vibrational_entropy_J_per_K_mol_atoms": {"50 K": 2.5, "100 K": 8.9, "200 K": 20.3, "298 K": 28.4, "600 K": 44.4, "1000 K": 56.8}, "isochoric_heat_capacity_J_per_K_mol_atoms": {"50 K": 5.6, "100 K": 13.1, "200 K": 19.1, "298 K": 21.6, "600 K": 23.9, "1000 K": 24.5}, "isochoric_specific_heat_at_298_K_J_per_g_K": 0.361, "mean_on_site_force_constant_N_per_m": {"V": 124, "B": 217, "Se": 141}, "rms_displacement_along_one_axis_at_298_K_Å": {"V": 0.093, "B": 0.094, "Se": 0.089}, "rms_displacement_along_one_axis_at_0_K_Å": {"V": 0.046, "B": 0.059, "Se": 0.041}, "rms_displacement_by_axis_at_298_K_Å": {"V": {"c": 0.108, "perpendicular to c": 0.085}, "B": {"c": 0.101, "perpendicular to c": 0.09}, "Se": {"c": 0.1, "perpendicular to c": 0.084}}}, "structure": {"cell": {"a": 6.017, "c": 17.923}, "sites": [["V", "6c", 0, 0, 0.1669], ["B", "6c", 0, 0, 0.4522], ["Se", "18f", 0.0008, 0.323, 0.5834]], "relaxed_in": "r²SCAN+rVV10", "starting_structure": "a calculated one from the Alexandria database"}, "ground_state": {"method": "r²SCAN+rVV10", "program": "dft", "energy_above_hull_meV_per_atom": 67, "magnetic_order": "ferromagnetic", "kind_of_order_is_decided_in_this_method": false}, "notes_on_the_results": {"notes": ["The zone's boundary is listed only where a wave doubles the cell. The softest mode there has 78% of its kinetic energy on Se and 18% on V, and moves the atoms mostly perpendicular to c.", "The displacements are rough, since they rest on long waves that slide layers, chains or molecules past one another.", "The forces are those of its calculated ferromagnetic order at 0 K.", "The remaining notes are on the crystal's structure and ground state.", "The magnetic order is undecided, since the lowest states are too close to rank with confidence."]}, "run_times": {"this_property": ["r²SCAN+rVV10 single point, 54 runs (spin-polarised): from 23 s (10 atoms, 400 k-points) to 6.5 min (20 atoms, 400 k-points) on 16 vCPUs, summing to 2.5 h.", "phonopy, phonon spectrum and thermal properties from given force constants (10 atoms): 2 s on 4 vCPUs (AMD EPYC).", "phonopy, phonon density of states from given force constants (10 atoms): 3 s on 4 vCPUs (AMD EPYC).", "phonopy, phonon dispersion from given force constants (10 atoms): 2 s on 4 vCPUs (AMD EPYC).", "Together these used 40 vCPU-hours."]}}